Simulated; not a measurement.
{"formula": "Cu2In", "space_group": "P6_3/mmc", "property": "electric field gradients and quadrupole couplings", "method": {"name": "r²SCAN", "program": "dft", "known_error": "In our tests on 74 crystals, 83 quadrupole couplings of various elements lay typically 10% from the measured ones, and within 25% four times in five, though small ones can be far off."}, "notes": ["The gradients are for atoms at rest. Vzz is the tensor's principal value of largest size. A coupling is the size of eQVzz/h, for the isotope's tabulated quadrupole moment Q (Stone, IAEA, INDC(NDS)-0833, 2021). A site's number counts its element's sites in the structure's order.", "Spin–orbit coupling is left out, which can move the gradients at and beside In. In our tests it moved some heavy elements' by next to nothing, and Bi's in Bi₂Se₃ by over half.", "The remaining notes are on the crystal's structure and ground state.", "A real form can lie above another if it is made at high pressure or temperature. DFT can also misrank two forms, as r²SCAN puts rutile above anatase, and hcp Co above bcc."], "caution": "Some of these results are doubtful; see the notes after them.", "values": {"sites": {"Cu1": {"Vzz_1e21_V_per_m2": -1.85, "asymmetry": 0.0, "Vzz_axis": "along c (towards a neighbouring Cu)", "isotope": "63Cu", "quadrupole_coupling_size_MHz": 9.85, "highest_NQR_line_MHz": 4.92}, "Cu2": {"Vzz_1e21_V_per_m2": 1.67, "asymmetry": 0.0, "Vzz_axis": "along c (towards a neighbouring In)", "isotope": "63Cu", "quadrupole_coupling_size_MHz": 8.86, "highest_NQR_line_MHz": 4.43}, "In": {"Vzz_1e21_V_per_m2": 5.95, "asymmetry": 0.0, "isotope": "115In", "quadrupole_coupling_size_MHz": 111, "highest_NQR_line_MHz": 18.5}}}, "structure": {"cell": {"a": 4.405, "c": 5.31}, "sites": [["Cu", "2a", 0, 0, 0], ["Cu", "2c", "1/3", "2/3", 0.25], ["In", "2d", "1/3", "2/3", 0.75]], "relaxed_in": "r²SCAN", "starting_structure": "a calculated one from the Materials Project"}, "ground_state": {"method": "r²SCAN", "program": "dft", "energy_above_hull_meV_per_atom": 104, "magnetic_order": "none"}, "notes_on_the_results": {"notes": ["By Löwdin's projections, Cu1's d orbitals hold 9.77 electrons, and dxy + dx²−y² − (dxz + dyz)/2 − dz² is 0.00, with z along the axis of Vzz; Cu2's d orbitals hold 9.77 electrons, and dxy + dx²−y² − (dxz + dyz)/2 − dz² is 0.00, with z along the axis of Vzz. These counts move charge from anions to cations, so they compare only between sites with like neighbours, and to about 0.03 electron. A positive imbalance makes Vzz more positive, but uneven p orbitals, which aren't counted, often outweigh it.", "At In, a coarser mesh of k-points may change the gradient by up to a quarter, or by 0.04 × 10²¹ V/m² where it is small.", "The remaining notes are on the crystal's structure and ground state.", "Another structure of this formula, one from Alexandria in space group Fd-3m, lies 102 meV per atom below the crystal."]}, "run_times": {"this_property": ["r²SCAN single point with electric field gradients (6 atoms, 5,776 k-points): 14 s on 16 vCPUs (Intel Xeon).", "r²SCAN single point with electric field gradients (6 atoms, 2,700 k-points): 18 s on 4 vCPUs (Intel Xeon).", "r²SCAN single point (6 atoms, 1,210 k-points): 17 s on 4 vCPUs (Intel Xeon).", "Together these used 6.1 vCPU-minutes."]}}